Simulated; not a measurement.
{"formula": "URh2Ge2", "space_group": "I4/mmm", "property": "surface energy and work function", "of": {"face": "(0 0 1)", "terminations": ["U, with Ge at 1.25 Å beneath it as cut", "Ge, with 2 Rh at 1.32 Å beneath it as cut"]}, "method": {"name": "r²SCAN on a slab", "program": "dft", "known_error": "In our r²SCAN tests on four faces of Fe and Ni, work functions were 0.25 to 1.0 eV too low, and Fe's mean surface energy matched measurement; other magnets' are untested."}, "notes": ["The slab was started in the crystal's magnetic order, and no other was tried at the face.", "Its f electrons can settle in other orbitals than the crystal's, which isn't checked directly. In our tests that moved a metal's surface energy by about 0.1 J/m², and made an oxide's far too high.", "The surface stress is rough: in our test on one face of a metal, it went from 0.8 to 1.9 N/m with the mesh and the thickness.", "The moments are sizes, for each element's outermost atoms, however deep those lie. Each is within a sphere whose radius is about 0.4 of its atom's shortest bond, so a change in that bond at the face changes the value by that alone.", "The cut breaks 23.2 U–Ge (3.19 Å), 23.2 U–Rh (3.30 Å) and 5.8 Ge–Ge (2.49 Å) bonds per nm², for the two new faces together.", "The slab's two sides differ, so its energy and stress are their means, and any pair of numbers is in the order of the terminations.", "The slab is bare and stoichiometric. A learned potential (PET-OMat) chose its cut and starting positions, from which r²SCAN relaxed it, with its middle held. A reconstruction may have been missed, and no other thickness was tried.", "The values leave out spin–orbit coupling.", "The remaining notes are on the crystal's structure and ground state.", "A partly filled 5f shell has several states in r²SCAN, and a calculation can end in one that is up to 0.1 eV per atom above the lowest, with another gap and another ranking of the magnetic orders. In our tests, r²SCAN's volumes for metals with moments on uranium ran from 4% too small to 7% too large.", "DFT can miss strong correlation in the 5f bands of uranium, so the real states at the Fermi level may be quite different.", "r²SCAN can give a metal moments that are too large, or that the real one lacks, and can choose the wrong order."], "caution": "Some of these results are doubtful; see the notes after them.", "values": {"mean_surface_energy_J_per_m2": 1.36, "work_function_eV": [2.44, 4.6], "mean_tensile_surface_stress_averaged_over_directions_N_per_m": 0.3, "outer_atoms_move_out_from_slab_middle_A": [{"U": -0.38}, {"Ge": -0.1}], "moment_within_spheres_of_topmost_atoms_μB": [{"U": 2.62}, {"U": 2.5}], "their_moment_within_spheres_in_the_crystal_μB": [{"U": 2.49}, {"U": 2.49}]}, "structure": {"cell": {"a": 4.153, "c": 10.256}, "sites": [["U", "2a", 0, 0, 0], ["Rh", "4d", 0, 0.5, 0.25], ["Ge", "4e", 0, 0, 0.3785]], "relaxed_in": "r²SCAN", "starting_structure": "a calculated one from the Materials Project", "slab": {"atoms": 20, "thickness_A": 10.3, "surface_cell": {"a": 5.87, "b": 5.88, "gamma": 90.0}}}, "ground_state": {"method": "r²SCAN", "program": "dft", "energy_above_hull_meV_per_atom": 0, "magnetic_order": "antiferromagnetic"}, "notes_on_the_results": {"notes": ["Those differ slightly, which adds to the error of any difference between the runs, and can by itself fail a check.", "The final run, on a finer mesh than the relaxation's, leaves forces of up to 0.19 eV/Å, so the moves are rough.", "Another cut of this face gives 1.31 J/m².", "The remaining notes are on the crystal's structure and ground state.", "The ground state's moments on uranium are the spins alone, without the orbital moments that spin–orbit coupling brings. The real moments on uranium, and their order, may be quite different, and in many such metals they vanish."]}, "run_times": {"this_property": ["The learned potential PET-OMat, first guess at the structure, which DFT may not use (10 atoms): 9 s on 4 vCPUs (Intel Xeon).", "The learned potential PET-OMat, screening and relaxations of candidate slabs, 3 runs (at most 96 atoms): from 44 s (1 face) to 3.9 min (12 faces) on 16 vCPUs (AMD EPYC), summing to 5.7 min.", "r²SCAN relaxation in a fixed cell, 3 runs (spin-polarised, cell with vacuum): from 4.3 min (30 atoms, 35 k-points, 7 steps) to 23 min (60 atoms, 20 k-points, 7 steps) on 16 vCPUs, summing to 36 min.", "r²SCAN single point, 6 runs (spin-polarised): from 2.1 min (40 atoms, 49 k-points, cell with vacuum) to 26 min (60 atoms, 35 k-points, cell with vacuum) on 16 vCPUs, summing to 45 min.", "r²SCAN relaxation in a fixed cell, 2 runs (spin-polarised, cell with vacuum): 13 min (20 atoms, 49 k-points, 4 steps) and 70 min (40 atoms, 25 k-points, 5 steps) on 16 vCPUs (Intel Xeon).", "r²SCAN single point, 4 runs (spin-polarised): from 3.6 min (20 atoms, 637 k-points) to 23 min (40 atoms, 49 k-points, cell with vacuum) on 16 vCPUs, summing to 40 min.", "Together these used 56 vCPU-hours.", "These runs were for 5 cuts of its faces together."]}}